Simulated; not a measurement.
{"film": "Ru", "face": "Ru(10-11)", "precursor": "Ru(Me-amd)2(CO)2", "co_reactants": ["Si2H6"], "abbreviations": {"HMe-amd": "N,N'-dimethylacetamidine, C4H10N2", "Me-amd": "N,N'-dimethylacetamidinate, C4H9N2"}, "about": "A calculated cycle of thermal atomic layer deposition (ALD), in growth on one face of the film itself, so it says nothing of nucleation on another material. Its values are calculated, and use a measurement only where they say so. The precursor and the process may never have been tried, and volatility wasn't calculated. * marks an adsorbed species, (g) a gas and (s) a solid. Formulas show which atoms are joined, and no multiple bonds.", "caveat": "In rev-vdW-DF2's tests of this slab with Cl, CO and an adatom, a finer k-mesh than the energies' moved an energy of adsorption by up to 0.02 eV (1.0%), a wider cell (where the site was the same) by 0.008 eV (0.4%), and more held layers by 0.09 eV (4.8%), where the percentages are of those energies' mean size.", "series": ["Thermal ALD on Ru(10-11) with Si2H6, in which the metal's precursor changes", "Thermal ALD on Ru(10-11) from Ru(Me-amd)2(CO)2, in which the co-reactant changes", "Thermal ALD from Ru(Me-amd)2(CO)2 and Si2H6, in which the film or its face changes"], "conditions": "Ru(Me-amd)2(CO)2 at 10 Pa for 2 s, then Si2H6 at 100 Pa for 10 s, each followed by 5 s in vacuum.", "method": {"slab": "The slab was cut from the crystal at rev-vdW-DF2's lattice (a = 2.711, c = 4.276 Å), and is 6.5 Å thick, with its lowest 50% of atoms held. In rev-vdW-DF2 its surface energy is 10% above that of the lowest face that was tried, (0001).", "dft": "Plane-wave PAW DFT in our DFT code. Each adsorbed fragment and each step was calculated alone on a slab about 11 to 14 Å wide. Learned potentials proposed poses and paths, and rev-vdW-DF2 gave the structures and the adsorbates' harmonic vibrations. r²SCAN+rVV10, optB88-vdW and RPBE are single points on those. optB88-vdW is close kin to rev-vdW-DF2, so their agreement shows little. RPBE has no dispersion, and can leave a molecule unbound on those structures, which acts as a false barrier to its landing, so its kinetics means little for bulky precursors.", "network": "The steps were listed by rule: the loss of each ligand, the scissions of small fragments, chosen transfers of H and of ligands, and the ways to volatile products. A step outside that list may be faster. A metal complex or silane that any of our cycles doses is taken only in the pose in which it lands, even where a step makes it on the face. Some have a form that is lower by 0.2 to about 2 eV, so such a step can be far too slow. A larger ligand breaks down only by the one or two routes that a rough search with the learned potential PET-MAD found easiest, and takes H in one order. That choice matters: for one Ru precursor, adding other cycles' carbon fragments cut the growth 7 to 600 times, and the precursor's own deposition thousands of times.", "rates": "Harmonic transition-state theory, on the adsorbates' own modes less a saddle's lowest, with those under 50 cm⁻¹ raised to that, and ideal gases with their full entropy. There's no tunnelling, and equivalent paths count once. Diffusion and a molecule's landing in its adsorbed state are assumed to have no barrier. An atom joins or leaves a solid, with no barrier, as a bare adatom. On a flat face a lone one usually lies well above the solid, so the last ligand may leave more easily at a real step or island. A metal atom can also do so with one of the face's O, as at a kink, and in a further run with one halogen. Either can give etching, which may or may not be real. Where DFT's layers of a compound film's own elements, or of Al or Zn, gather into islands, atoms also pass straight between those and the solids, which can speed etching as well as growth, though a step's values are a lone adatom's. Other atoms first have to leave theirs.", "simulation": "Our own mean-field rate equations, with 15 sites a nm² and nothing fitted to measurements, ran from the clean face for up to 100 cycles. Residues can go on building up for thousands, so even a growth that isn't marked as still changing may later fall, or stop. By-products never return, one with a metal, Si or B but no C or H leaves no faster than its vapour pressure in that functional allows (where it isn't also a reactant, and the calculated solids and 100 Pa of O2 can make it up; RPBE's is often many powers of ten above the others', and can give false etching), and the face keeps its structure. In a cycle, residues stay on top and block the face, and a solid that their chemical potentials favour is only noted. The precursor was also run by itself, on the steps that all its cycles on this face share, and once more with its metal's carbides, nitrides, oxides and phosphides free to grow and one atomic layer of the film within reach. Any carbon of its own can also become graphite, with no barrier, in a third such run, and in no other. In those three its own O, and its N except on a nitride, are crowded as its other fragments are. No other solid has a surface of its own, so the model can miss the growth of an oxide that ends a real window. The cycles ended sooner only where they repeated exactly, or were very slow to integrate. Any others are marked as still changing if their deposit varied by over 5% plus 0.005 atoms a nm² in the last 30, unless they swing. A swing's mean can depend on the time steps. Si or B that nothing takes up stays adsorbed, so its dose limits itself by assumption. Bare foreign adatoms that are under 1e-20 a site name no solid, unless the face also holds islands of them, or bare carbon chains.", "crowding": "A fragment's binding weakens as in DFT's layers of it, or of one with the same two or more atoms other than H, and steeply beyond the densest, which a small cell can make too sharp for a large ligand. Any other, and NH3, is raised by the layer's spreading pressure times its van der Waals footprint, and if it's volatile by at most its binding. Any attraction in DFT's layers is left out, unless single atoms gather into islands. A gas with a calculated vapour pressure counts as volatile above 1e-4 Pa, a sharp switch that can itself start or stop the growth. Only this cycle's own layers lend their curves, so another cycle on this face may crowd the same fragment differently. A molecule that may lie on top of the layer takes almost no room, so one that evaporates slowly can pile up past a layer. A metal complex's saddle is raised as its reactants are, and any other by the mean of its two sides. There are no hydrogen bonds between unlike species, so NH3 and H2O are hindered too much. In 5678 of our rev-vdW-DF2 calculations of a fragment or a saddle in a layer of another, made after this rule was chosen, the mean rise was 0.52 eV, and 0.80 eV by this rule, whose mean error was 0.50 eV (77% of the rises' mean size). 40% of those layers were of O, CO, Cl or F, and 75% on pure metals. A full layer can jam, since a step's products need their whole size in it, which can give a false lack of growth. Growth can be very sensitive to those sizes: making one residue 7% smaller cut one cycle's a hundredfold, and giving fragments that differ only in H their own sizes, in place of one, moved some onsets by over 200 K, in several functionals alike. The model also assumes that H crowds only H, that bare metal atoms crowd only each other, that a co-reactant's own O, N, halogen, Si, B, Al or Zn species crowd only each other (but for O beside a halide or oxide precursor), and that all the rest crowd each other. In DFT's layers those groups do crowd each other. The assumption stands in for a real layer's defects and for reactions on top of it, so the groups' amounts can add up to more than a real face holds. One further run has a single group. Where a layer was calculated in two cells, and its lone fragment binds more strongly in the wider one than in the narrower, that gain is left out, as is any smaller repulsion."}, "checks_against_measurements": ["This model missed our pass mark against published processes (70% of each outcome right, and temperatures within 50 K, better than guessing their median and 75% in order). So did an earlier version, whose cases guided its changes. It ran at its own doses, on flat faces, and is fitted to no case, but wasn't built blind to any. Growth counted, self-limited or not, at any temperature that the paper tried, unless one foreign solid stayed favoured. The figures are rev-vdW-DF2's. Its new cases are too few for a pass. Of 6 processes that grew the metal, it grew it in 3, but all of those are just old cases with one more dose. In 6 that grew an oxide or a nitride, it grew no metal, but nothing else either. For 7 precursors, its temperatures of decomposition were a mean 219 K from the published ones (42% of the absolute temperature; +162 K with its sign), or 120 K (23%; +40 K) if their carbon can become graphite, against 85 K for guessing their median. Many of the published ones are only upper bounds, and one is disputed. On the old cases, which are no test of the changes, it grew the metal in 19 of the 24 that did (RPBE in 4, and rev-vdW-DF2 in 2 if every adsorbate crowds every other), and wrongly in 3 of the 11 that didn't. It was off by 78 K (16%; +58 K) in 18 lowest reported temperatures of growth, against 47 K for guessing, and by 267 K (50%; +255 K) in 8 of decomposition, or 126 K (24%; +37 K) with graphite, against 86 K. Temperatures outside 50 to 650 °C count as those ends, and without graphite 9 of the 15 precursors didn't decompose below 650 °C. Most of the processes that grew the metal burn the ligands of Ru, Rh or Ir, and none confirms the model's growth from a chloride, or of a silicide or an aluminide.", "The model also missed our pass mark on published processes for Co, Cu, Ni, Pt, W and four nitrides, with no silicide or aluminide among them. They were listed beforehand, but the model was then changed after runs on closely related cycles, and a few weren't calculated. In rev-vdW-DF2 it grew the metal in 13 of 15 that did (7 if every adsorbate crowds every other, and 4 in RPBE), though two of those were only a Cu precursor's own decomposition. The count stayed at 13 until more of nitrogen's steps were added, which made it 14, but that came after these results had been seen, so the gain is no test. It grew the metal in just 2 of 12 more that had been set aside as poorer tests. It grew a conducting nitride in 2 of 10 that did, and only from 450 °C. Of 28 that gave an oxide, another nitride or nothing, it wrongly grew the conductor in 11 (4 with that crowding), and nothing in 14. With O₂ or O₃ as the only co-reactant, all 12 processes of Co, Cu, Ni and W really gave oxides, but it gave the metal in 7. It was off by a mean 122 K (23% of the absolute temperature; +89 K with its sign) in 11 lowest reported temperatures of growth, most of all on the nitrides, against 79 K for guessing their median. In 11 temperatures of decomposition, many only bounds and none on Cu or Ni, it was off by 264 K (51%; +264 K), or 135 K (26%; +84 K) with graphite, against 66 K. Those figures count as 650 °C the 2 that didn't grow below that, and the 7 that didn't decompose (1 with graphite).", "Against the tabulated enthalpies of 26 whole reactions of 12 precursors (halides, carbonyls and RuO₄), for each molecule of precursor, the mean absolute error was 1.57 eV (47% of the mean size) in rev-vdW-DF2, 1.59 (47%) in r²SCAN+rVV10, 1.94 (57%) in optB88-vdW and 1.76 (52%) in RPBE. Every one was too far uphill in every method, so the methods' spread doesn't show this error. VASP repeated three of them in all but RPBE, and was a further 0.05 to 0.36 eV uphill (2% to 13% of the error). In rev-vdW-DF2, 93 differences between them of over 0.3 eV (5.1 on average) were 15% off, and 95% had the right sign. So rev-vdW-DF2 missed our pass mark (0.5 eV and 15%). For 3 that burn two precursors' ligands, the mean absolute error was 5.53 eV (8.9% of the mean size) in rev-vdW-DF2, 4.46 (7.1%) in r²SCAN+rVV10, 5.67 (9.1%) in optB88-vdW and 4.88 (7.8%) in RPBE. So rev-vdW-DF2 missed our pass mark (the same).", "Against 15 barriers of small molecules on Ru, Rh, Ir and NiAl, derived from measurements (three are those of functionals that match molecular beams, one of them RPBE), the mean absolute error was 0.41 eV (46% of the mean size) in rev-vdW-DF2, 0.50 (55%) in r²SCAN+rVV10, 0.35 (39%) in optB88-vdW and 0.16 (18%) in RPBE. On average rev-vdW-DF2 put the 7 from the gas 0.56 eV (77%) too low, the 5 splittings on the surface 0.29 eV (31%) too low and the 3 recombinations 0.28 eV (22%) too high. In rev-vdW-DF2, 29 differences between them of over 0.2 eV (0.87 on average) were 58% off, and 86% had the right sign. So rev-vdW-DF2 missed our pass mark (0.2 eV and 25%, with differences under 50% off and 85% right in sign). RPBE met it. Trends between faces are barely tested. No measured case had a halogen, a precursor or a large ligand, or was on Mo or a silicide.", "Against 9 binding energies of H, O and small molecules on Ru, Rh and Ir, derived from measurements, the mean absolute error was 0.33 eV (29% of the mean size) in rev-vdW-DF2, 0.49 (43%) in r²SCAN+rVV10, 0.33 (29%) in optB88-vdW and 0.29 (25%) in RPBE. In rev-vdW-DF2, all of them were too strong. RPBE's error is mostly that of NH₃ and two alkanes, which it binds too weakly or not at all. In rev-vdW-DF2, 7 differences between them of over 0.2 eV (0.61 on average) were 25% off, and 100% had the right sign. So rev-vdW-DF2 missed our pass mark (0.2 eV and 25%, with differences under 50% off and 85% right in sign). Trends between faces are barely tested. No measured case had a halogen, a precursor or a large ligand, or was on Mo or a compound."], "this_network": {"fragments": 100, "steps": {"with a saddle": 145, "with no saddle on their lowest proposed path": 7, "with an estimated top": 4, "dropped, since a fragment of theirs falls apart by itself": 2}, "layers": 20}, "how_steps_are_given": "Each functional's list is the reaction energy and the barrier (electronic, in eV), and log10 of the rate constant per second at 200, 300 and 400 °C. All are for the bare face, and count from reactants that lie apart, so crowding changes them. A rate is the constant times each reactant's coverage, and a landing's is for one site at its dose's pressure. The bonds and the prefactor are rev-vdW-DF2's, and the prefactor goes with the electronic barrier at 300 °C. The lists of fastest steps rank only scissions, chosen transfers and desorption, and not additions or most other reverse steps, which may be faster.", "cycle": {"simulation": "rev-vdW-DF2's at 400 °C", "outcome": "no growth of Ru, with solid Ru2Si3 favoured", "route": "A closed route for one unit of film, which doesn't run at any useful rate. It's pieced together from the commonest steps in any of that simulation's cycles, with a preference for taking up a co-reactant and for ordinary by-products.", "net": {"reaction": "Ru(Me-amd)2(CO)2(g) + Si2H6(g) → Ru(s) + 2 SiH3N(C(CH3)(NCH3))(CH3)(g) + 2 CO(g)", "electronic energy, and free energy at 200, 300 and 400 °C with each gas at 1 bar, in eV": {"rev-vdW-DF2": [0.79, -0.7, -0.99, -1.28], "r²SCAN+rVV10": [0.84, -0.65, -0.94, -1.23], "optB88-vdW": [0.81, -0.68, -0.97, -1.26], "RPBE": [0.61, -0.88, -1.17, -1.45]}, "agreement": "The functionals agree on the sign at 300 °C, where they differ by up to 0.23 eV, or 23% of its mean size.", "by_other_methods": {"about": "Enthalpy at 298 K, partly from measurement. The gases and the solid's free atoms are in each method, in Gaussians, with rev-vdW-DF2's vibrations. The atoms condense by their elements' measured enthalpies of sublimation (CRC Handbook, 2000), and a compound forms from its elements in rev-vdW-DF2. It has no spin–orbit coupling, whose lowering of a heavy atom would put deposition further downhill. No rate or simulation uses it. Against the tabulated enthalpies of 12 reductions of gaseous halides and oxides by H₂, the mean absolute error was 0.46 eV (20% of the mean size) in ωB97M-V, 0.55 (23%) in ωB97M(2) and 0.35 (15%) in CCSD(T). So ωB97M-V missed our pass mark (0.5 eV and 15%). On the 26 reactions by which the slabs' methods were checked, the mean absolute error was 0.72 eV (21% of the mean size) in ωB97M-V, 0.85 (25%) in ωB97M(2) and 0.32 (9.4%) in CCSD(T). On the 3 that burn ligands, the mean absolute error was 1.68 eV (2.7% of the mean size) in ωB97M-V, 1.68 (2.7%) in ωB97M(2) and 0.32 (2.1%) in CCSD(T) (on the 1 that gave a value). No scored case had Rh or Ir.", "enthalpy_at_25_°C_eV": {"CCSD(T)": -0.09, "ωB97M-V": -0.71, "ωB97M(2)": 0.14}}}, "doses": [{"dose": "Ru(Me-amd)2(CO)2", "sum": "Ru(Me-amd)2(CO)2(g) + 6 CHC* + 2 Si* → Ru(s) + 2 SiH3N(C(CH3)(NCH3))(CH3)(g) + 2 CO(g) + 6 C2*", "steps": [{"step": "Ru(Me-amd)2(CO)2(g) → Ru(Me-amd)2(CO)2*", "rev-vdW-DF2": [-5.37, 0.0, 3.6, 3.6, 3.6], "r²SCAN+rVV10": [-6.16, 0.0, 3.6, 3.6, 3.6], "optB88-vdW": [-5.21, 0.0, 3.6, 3.6, 3.6], "RPBE": [-1.3, 0.0, 3.6, 3.5, 1.8]}, {"step": "Ru(Me-amd)2(CO)2* → Ru(Me-amd)2(CO)* + CO*", "note": "Its lowest proposed path had no saddle. Any further barrier is the height of a pose on that path over the lowest one.", "rev-vdW-DF2": [-0.94, 0.0, 13.0, 13.1, 13.1], "r²SCAN+rVV10": [-0.96, 0.0, 13.0, 13.1, 13.1], "optB88-vdW": [-0.87, 0.0, 13.0, 13.1, 13.1], "RPBE": [-1.05, 0.0, 13.0, 13.1, 13.1], "log10_prefactor": 13.1}, {"step": "Ru(Me-amd)2(CO)* → Ru(Me-amd)(CO)* + Me-amd*", "rev-vdW-DF2": [-0.58, 0.61, 7.5, 8.6, 9.5], "r²SCAN+rVV10": [-0.67, 0.63, 7.2, 8.4, 9.3], "optB88-vdW": [-0.41, 0.55, 8.1, 9.2, 9.9], "RPBE": [-0.35, 0.41, 9.7, 10.4, 11.0], "log10_prefactor": 14.0}, {"step": "Ru(Me-amd)(CO)* → Ru(CO)* + Me-amd*", "rev-vdW-DF2": [-0.22, 0.49, 9.4, 10.4, 11.0], "r²SCAN+rVV10": [-0.22, 0.52, 9.2, 10.1, 10.8], "optB88-vdW": [-0.24, 0.38, 10.6, 11.3, 11.8], "RPBE": [-0.49, 0.08, 13.0, 13.1, 13.1], "log10_prefactor": 14.7}, {"step": "Me-amd* + Si* → SiN(C(CH3)(NCH3))(CH3)*", "times": "2", "rev-vdW-DF2": [0.38, 1.1, 1.8, 3.8, 5.3], "r²SCAN+rVV10": [0.43, 1.22, 0.5, 2.8, 4.4], "optB88-vdW": [0.38, 1.01, 2.7, 4.6, 6.0], "RPBE": [0.37, 0.79, 5.0, 6.5, 7.6], "log10_prefactor": 13.5}, {"step": "SiN(C(CH3)(NCH3))(CH3)* → cyclo[C(CH3)N(CH3)SiN(CH3)]*", "times": "2", "rev-vdW-DF2": [0.69, 0.86, 4.1, 5.7, 6.8], "r²SCAN+rVV10": [0.78, 0.96, 3.1, 4.8, 6.1], "optB88-vdW": [0.68, 0.86, 4.1, 5.6, 6.8], "RPBE": [0.66, 0.82, 4.5, 6.0, 7.1], "log10_prefactor": 13.2}, {"step": "cyclo[C(CH3)N(CH3)SiN(CH3)]* → [CH3][N]1[Si]2[N]([CH3])[C]12[CH3]*", "times": "2", "note": "In DFT further bonds parted beyond its top.", "rev-vdW-DF2": [0.0, 0.17, 11.4, 11.7, 11.9], "r²SCAN+rVV10": [0.0, 0.18, 11.3, 11.6, 11.8], "optB88-vdW": [0.0, 0.18, 11.2, 11.6, 11.8], "RPBE": [0.0, 0.16, 11.5, 11.8, 12.0], "log10_prefactor": 13.2}, {"step": "Ru(CO)* → Ru* + CO*", "rev-vdW-DF2": [-0.08, 0.18, 10.7, 11.1, 11.4], "r²SCAN+rVV10": [-0.01, 0.2, 10.5, 10.9, 11.2], "optB88-vdW": [-0.09, 0.08, 11.8, 12.0, 12.1], "RPBE": [-0.09, 0.04, 12.2, 12.3, 12.4], "log10_prefactor": 12.7}, {"step": "CHC* → C2* + H*", "times": "6", "rev-vdW-DF2": [0.4, 1.44, -0.4, 2.0, 3.7], "r²SCAN+rVV10": [1.44, -0.4, 2.0, 3.7], "optB88-vdW": [0.47, 1.51, -1.2, 1.3, 3.1], "RPBE": [0.49, 1.49, -1.0, 1.5, 3.3], "log10_prefactor": 14.6}, {"step": "[CH3][N]1[Si]2[N]([CH3])[C]12[CH3]* + 3 H* → SiH3N(C(CH3)(NCH3))(CH3)(g)", "times": "2", "note": "No minimum was found for SiH3N(C(CH3)(NCH3))(CH3)*, whose pieces stand for it.", "rev-vdW-DF2": [5.29, 5.29, -36.2, -26.2, -19.1], "r²SCAN+rVV10": [5.96, 5.96, -43.3, -32.0, -24.1], "optB88-vdW": [4.86, 4.86, -31.6, -22.4, -15.9], "RPBE": [2.95, 2.95, -11.3, -5.6, -1.6], "log10_prefactor": 20.4}, {"step": "CO* → CO(g)", "times": "2", "rev-vdW-DF2": [2.19, 2.19, -6.9, -2.9, -0.2], "r²SCAN+rVV10": [2.37, 2.37, -8.8, -4.5, -1.5], "optB88-vdW": [2.07, 2.07, -5.6, -1.8, 0.7], "RPBE": [1.63, 1.63, -0.9, 2.0, 4.0], "log10_prefactor": 16.3}, {"step": "Ru* → Ru(s)", "reaction_energy_eV": {"rev-vdW-DF2": -0.82, "r²SCAN+rVV10": -0.86, "optB88-vdW": -0.75, "RPBE": -0.7}}]}, {"dose": "Si2H6", "sum": "Si2H6(g) + 6 C2* → 6 CHC* + 2 Si*", "steps": [{"step": "Si2H6(g) → SiHSiH* + 4 H*", "note": "No minimum was found for Si2H6*, whose pieces stand for it.", "rev-vdW-DF2": [-7.55, 0.0, 5.0, 5.0, 4.9], "r²SCAN+rVV10": [-8.48, 0.0, 5.0, 5.0, 4.9], "optB88-vdW": [-6.96, 0.0, 5.0, 5.0, 4.9], "RPBE": [-6.14, 0.0, 5.0, 5.0, 4.9]}, {"step": "SiHSiH* → 2 SiH*", "rev-vdW-DF2": [-0.05, 0.72, 5.2, 6.5, 7.5], "r²SCAN+rVV10": [-0.04, 0.79, 4.5, 5.9, 7.0], "optB88-vdW": [-0.07, 0.69, 5.5, 6.8, 7.7], "RPBE": [-0.03, 0.74, 5.0, 6.4, 7.3], "log10_prefactor": 12.8}, {"step": "SiH* → Si* + H*", "times": "2", "rev-vdW-DF2": [-0.35, 0.51, 8.1, 9.0, 9.6], "r²SCAN+rVV10": [-0.42, 0.5, 8.1, 9.0, 9.6], "optB88-vdW": [-0.27, 0.54, 7.7, 8.7, 9.3], "RPBE": [-0.23, 0.57, 7.4, 8.4, 9.1], "log10_prefactor": 13.4}, {"step": "C2* + H* → CHC*", "times": "6", "rev-vdW-DF2": [-0.4, 1.03, 2.8, 4.6, 6.0], "r²SCAN+rVV10": [1.13, 1.7, 3.8, 5.3], "optB88-vdW": [-0.47, 1.04, 2.6, 4.5, 5.9], "RPBE": [-0.49, 1.01, 3.0, 4.9, 6.2], "log10_prefactor": 13.7}]}]}, "competing_reactions": {"fastest_steps_of_each_reactant_and_ligand": {"Ru(Me-amd)2(CO)2*": [{"step": "Ru(Me-amd)2(CO)2* → Ru(Me-amd)2(CO)* + CO*", "values": "as above"}, {"step": "Ru(Me-amd)2(CO)2* → Ru(CH3NC(CH2)NCH3)(Me-amd)(CO)2* + H*", "rev-vdW-DF2": [-0.53, 11.3, 11.6, 11.9], "r²SCAN+rVV10": [-0.73, 0.27, 11.7, 12.0, 12.2], "optB88-vdW": [-0.32, 0.41, 10.2, 10.7, 11.1], "RPBE": [-0.1, 0.39, 10.4, 10.9, 11.3], "log10_prefactor": 14.4}, {"step": "Ru(Me-amd)2(CO)2* → Ru(Me-amd)(CO)2* + Me-amd*", "rev-vdW-DF2": [-1.23, 0.22, 11.0, 11.4, 11.7], "r²SCAN+rVV10": [-1.27, 0.21, 11.2, 11.5, 11.8], "optB88-vdW": [-1.12, 0.23, 11.0, 11.4, 11.7], "RPBE": [-1.43, 0.18, 11.5, 11.8, 12.0], "log10_prefactor": 13.4}, {"step": "Ru(Me-amd)2(CO)2* → Ru(Me-amd)2(CO)2(g)", "rev-vdW-DF2": [5.37, 5.37, -32.7, -22.6, -15.6], "r²SCAN+rVV10": [6.16, 6.16, -41.1, -29.6, -21.5], "optB88-vdW": [5.21, 5.21, -31.0, -21.2, -14.4], "RPBE": [1.3, 1.3, 10.7, 13.1, 13.1], "log10_prefactor": 24.6}], "Me-amd*": [{"step": "Me-amd* → CH3NC(CH2)NCH3* + H*", "rev-vdW-DF2": [-0.18, 0.63, 7.6, 8.5, 9.1], "r²SCAN+rVV10": [-0.24, 0.64, 7.5, 8.4, 9.1], "optB88-vdW": [-0.06, 0.76, 6.3, 7.4, 8.2], "RPBE": [0.03, 0.82, 5.6, 6.9, 7.8], "log10_prefactor": 14.1}, {"step": "Me-amd* → CH3NC(CH3)NCH2* + H*", "rev-vdW-DF2": [-0.33, 0.66, 7.1, 8.1, 8.8], "r²SCAN+rVV10": [-0.37, 0.66, 7.1, 8.1, 8.8], "optB88-vdW": [-0.25, 0.76, 6.0, 7.2, 8.1], "RPBE": [-0.38, 0.79, 5.7, 6.9, 7.8], "log10_prefactor": 13.9}], "CO*": [{"step": "CO* → C* + O*", "rev-vdW-DF2": [-0.78, 1.51, -3.3, -0.5, 1.4], "r²SCAN+rVV10": [-0.95, 1.5, -3.2, -0.5, 1.4], "optB88-vdW": [-0.69, 1.59, -4.1, -1.3, 0.8], "RPBE": [-0.52, 1.73, -5.6, -2.5, -0.3], "log10_prefactor": 12.7}, {"step": "CO* → CO(g)", "values": "as above"}]}, "the_precursor_alone": {"about": "One dose and purge of the precursor on the clean face at 400 °C, in rev-vdW-DF2's simulation.", "gases_given_off_less_taken_up_per_nm2": {"H2(g)": 23, "HCN(g)": 13, "CO(g)": 6.7, "Ru(Me-amd)2(CO)2(g)": -3.3}, "left_on_each_nm2": {"C2*": 6.0, "C*": 1.3, "CHC*": 0.058}, "one_of_its_routes": "Ru(Me-amd)2(CO)2(g) → Ru(s) + 4 HCN(g) + 2 CO(g) + 7 H2(g) + 2 C2*", "steps": [{"step": "Ru(Me-amd)2(CO)2(g) → Ru(Me-amd)2(CO)2*", "values": "as above"}, {"step": "Ru(Me-amd)2(CO)2* → Ru(Me-amd)2(CO)* + CO*", "values": "as above"}, {"step": "Ru(Me-amd)2(CO)* → Ru(Me-amd)2* + CO*", "rev-vdW-DF2": [-0.59, 0.25, 10.6, 11.1, 11.4], "r²SCAN+rVV10": [-0.57, 0.25, 10.6, 11.1, 11.4], "optB88-vdW": [-0.44, 0.26, 10.6, 11.0, 11.4], "RPBE": [-0.38, 0.22, 10.9, 11.3, 11.6], "log10_prefactor": 13.3}, {"step": "Ru(Me-amd)2* → Ru(CH3NC(CH3)NCH2)(Me-amd)* + H*", "rev-vdW-DF2": [-0.36, 0.68, 7.2, 8.2, 9.0], "r²SCAN+rVV10": [-0.44, 0.68, 7.2, 8.2, 9.0], "optB88-vdW": [-0.24, 0.75, 6.5, 7.6, 8.5], "RPBE": [-0.21, 0.77, 6.2, 7.4, 8.3], "log10_prefactor": 14.2}, {"step": "Ru(CH3NC(CH3)NCH2)(Me-amd)* → Ru(Me-amd)* + CH3NC(CH3)NCH2*", "rev-vdW-DF2": [0.07, 1.18, 2.1, 4.3, 5.9], "r²SCAN+rVV10": [0.06, 1.28, 1.1, 3.5, 5.2], "optB88-vdW": [0.03, 1.09, 3.1, 5.1, 6.6], "RPBE": [-0.27, 0.91, 5.0, 6.8, 8.0], "log10_prefactor": 14.7}, {"step": "Ru(Me-amd)* → Ru(CH3NC(CH2)NCH3)* + H*", "rev-vdW-DF2": [-0.35, 0.37, 10.3, 10.8, 11.1], "r²SCAN+rVV10": [-0.39, 0.39, 10.1, 10.6, 11.0], "optB88-vdW": [0.43, 9.7, 10.3, 10.7], "RPBE": [-0.34, 0.39, 10.2, 10.7, 11.0], "log10_prefactor": 14.1}, {"step": "Ru(CH3NC(CH2)NCH3)* → Ru* + CH3NC(CH2)NCH3*", "rev-vdW-DF2": [-0.17, 0.76, 5.3, 6.7, 7.6], "r²SCAN+rVV10": [-0.16, 0.8, 4.8, 6.3, 7.3], "optB88-vdW": [-0.11, 0.8, 4.8, 6.3, 7.3], "RPBE": [-0.09, 0.89, 3.9, 5.5, 6.6], "log10_prefactor": 13.3}, {"step": "CH3NC(CH2)NCH3* → CH3NC(CH2)NCH2* + H*", "rev-vdW-DF2": [-0.21, 0.6, 7.8, 8.7, 9.3], "r²SCAN+rVV10": [-0.27, 0.56, 8.2, 9.0, 9.6], "optB88-vdW": [-0.15, 0.7, 6.7, 7.8, 8.6], "RPBE": [-0.12, 0.73, 6.5, 7.6, 8.4], "log10_prefactor": 14.0}, {"step": "CH3NC(CH2)NCH2* → CH3NC(CH2)NCH* + H*", "rev-vdW-DF2": [-0.29, 0.47, 9.6, 10.2, 10.7], "r²SCAN+rVV10": [-0.44, 0.42, 10.1, 10.6, 11.0], "optB88-vdW": [-0.18, 0.56, 8.6, 9.4, 10.0], "RPBE": [-0.23, 0.55, 8.6, 9.4, 10.0], "log10_prefactor": 14.3}, {"step": "CH3NC(CH3)NCH2* → CH3NC(CH3)NCH* + H*", "rev-vdW-DF2": [-0.56, 0.24, 11.1, 11.4, 11.7], "r²SCAN+rVV10": [-0.62, 0.26, 11.0, 11.3, 11.6], "optB88-vdW": [-0.52, 0.27, 10.8, 11.2, 11.5], "RPBE": [-0.54, 0.25, 11.1, 11.4, 11.6], "log10_prefactor": 13.6}, {"step": "CH3NC(CH2)NCH* → CH3NCCH2* + HCN*", "rev-vdW-DF2": [-0.98, 0.51, 8.6, 9.5, 10.1], "r²SCAN+rVV10": [-0.99, 0.63, 7.4, 8.5, 9.3], "optB88-vdW": [-0.99, 0.51, 8.7, 9.5, 10.2], "RPBE": [-0.98, 0.52, 8.6, 9.5, 10.1], "log10_prefactor": 14.0}, {"step": "CH3NC(CH3)NCH* → CH3CNCH3* + HCN*", "rev-vdW-DF2": [-0.47, 0.59, 6.9, 7.9, 8.6], "r²SCAN+rVV10": [-0.55, 0.57, 7.1, 8.1, 8.7], "optB88-vdW": [-0.42, 0.65, 6.3, 7.3, 8.1], "RPBE": [-0.24, 0.83, 4.3, 5.7, 6.8], "log10_prefactor": 13.1}, {"step": "CH3CNCH3* → CH3NCCH2* + H*", "rev-vdW-DF2": [-0.29, 0.42, 9.5, 10.1, 10.5], "r²SCAN+rVV10": [-0.4, 0.39, 9.9, 10.4, 10.8], "optB88-vdW": [-0.2, 0.51, 8.6, 9.3, 9.9], "RPBE": [-0.13, 0.53, 8.4, 9.2, 9.7], "log10_prefactor": 13.8}, {"step": "CH3NCCH2* → CH3NCCH* + H*", "times": "2", "rev-vdW-DF2": [-0.29, 0.45, 9.8, 10.4, 10.8], "r²SCAN+rVV10": [-0.4, 0.45, 9.8, 10.4, 10.8], "optB88-vdW": [-0.14, 0.56, 8.6, 9.4, 10.0], "RPBE": [-0.2, 0.51, 9.2, 9.9, 10.4], "log10_prefactor": 14.4}, {"step": "CH3NCCH* → CH2NCCH* + H*", "times": "2", "rev-vdW-DF2": [-0.01, 0.74, 6.0, 7.1, 8.0], "r²SCAN+rVV10": [-0.06, 0.73, 6.1, 7.2, 8.0], "optB88-vdW": [0.05, 0.8, 5.4, 6.6, 7.5], "RPBE": [0.15, 0.87, 4.6, 6.0, 7.0], "log10_prefactor": 13.6}, {"step": "CH2NCCH* → CHCNCH* + H*", "times": "2", "rev-vdW-DF2": [0.11, 0.74, 7.0, 8.1, 8.9], "r²SCAN+rVV10": [0.0, 0.72, 7.2, 8.3, 9.1], "optB88-vdW": [0.18, 0.77, 6.6, 7.8, 8.6], "RPBE": [0.17, 0.72, 7.1, 8.2, 9.0], "log10_prefactor": 14.6}, {"step": "CHCNCH* → CHNC* + CH*", "times": "2", "rev-vdW-DF2": [-0.91, 0.69, 6.1, 7.4, 8.2], "r²SCAN+rVV10": [-1.01, 0.7, 6.0, 7.3, 8.2], "optB88-vdW": [-0.78, 0.78, 5.2, 6.6, 7.6], "RPBE": [-0.79, 0.66, 6.4, 7.6, 8.5], "log10_prefactor": 13.4}, {"step": "CHNC* → CN* + CH*", "times": "2", "rev-vdW-DF2": [-1.52, 0.33, 9.9, 10.5, 10.9], "r²SCAN+rVV10": [-1.68, 0.32, 10.0, 10.6, 11.0], "optB88-vdW": [-1.51, 0.32, 10.0, 10.6, 11.0], "RPBE": [-1.55, 0.3, 10.3, 10.8, 11.2], "log10_prefactor": 13.4}, {"step": "CO* → CO(g)", "times": "2", "values": "as above"}, {"step": "CH* → C* + H*", "times": "2", "rev-vdW-DF2": [-0.12, 0.9, 5.1, 6.6, 7.6], "r²SCAN+rVV10": [-0.23, 0.88, 5.3, 6.8, 7.8], "optB88-vdW": [-0.03, 1.01, 4.0, 5.7, 6.8], "RPBE": [-0.03, 0.97, 4.4, 6.0, 7.1], "log10_prefactor": 14.5}, {"step": "CH* + C* → CHC*", "times": "2", "rev-vdW-DF2": [1.05, 1.58, -3.8, -0.8, 1.3], "r²SCAN+rVV10": [1.2, 1.72, -5.2, -2.0, 0.2], "optB88-vdW": [0.97, 1.55, -3.5, -0.6, 1.4], "RPBE": [0.96, 1.52, -3.1, -0.3, 1.7], "log10_prefactor": 13.1}, {"step": "CHC* → C2* + H*", "times": "2", "values": "as above"}, {"step": "CN* + H* → HCN*", "times": "2", "rev-vdW-DF2": [0.34, 0.84, 4.1, 5.6, 6.8], "r²SCAN+rVV10": [0.49, 0.92, 3.2, 5.0, 6.2], "optB88-vdW": [0.28, 0.84, 4.1, 5.7, 6.8], "RPBE": [0.34, 0.85, 4.0, 5.6, 6.7], "log10_prefactor": 13.0}, {"step": "HCN* → HCN(g)", "times": "4", "rev-vdW-DF2": [2.44, 2.44, -8.7, -4.2, -1.1], "r²SCAN+rVV10": [2.66, 2.66, -11.1, -6.2, -2.8], "optB88-vdW": [2.3, 2.3, -7.2, -3.0, 0.0], "RPBE": [1.6, 1.6, 0.3, 3.2, 5.2], "log10_prefactor": 17.2}, {"step": "2 H* → H2*, with no saddle by assumption", "times": "7", "note": "Many starts of H2* fell apart as they relaxed on the learned potential PET-MAD, so the simulation lets it split and rejoin with no saddle, beside any path that has one. DFT didn't test that.", "reaction_energy_eV": {"rev-vdW-DF2": 0.81, "r²SCAN+rVV10": 0.92, "optB88-vdW": 0.74, "RPBE": 0.74}}, {"step": "H2* → H2(g)", "times": "7", "rev-vdW-DF2": [0.53, 0.53, 9.0, 9.9, 10.5], "r²SCAN+rVV10": [0.68, 0.68, 7.4, 8.6, 9.4], "optB88-vdW": [0.47, 0.47, 9.6, 10.4, 10.9], "RPBE": [0.32, 0.32, 11.3, 11.8, 12.1], "log10_prefactor": 14.6}, {"step": "Ru* → Ru(s)", "values": "as above"}]}, "by_thermodynamics": {"about": "Each reactant's most favourable overall reaction by itself or with the film, whatever its rate, among the calculated solids and this network's gases, by rev-vdW-DF2's free energy at 300 °C.", "Ru(Me-amd)2(CO)2": {"reaction": "Ru(Me-amd)2(CO)2(g) → Ru(s) + 9/2 C(s) + CO2(g) + 2 N2(g) + 9/2 CH4(g)", "electronic energy, and free energy at 200, 300 and 400 °C with each gas at 1 bar, in eV": {"rev-vdW-DF2": [-3.36, -7.7, -8.5, -9.28], "r²SCAN+rVV10": [-3.4, -7.74, -8.54, -9.33], "optB88-vdW": [-3.38, -7.72, -8.52, -9.3], "RPBE": [-4.24, -8.58, -9.38, -10.17]}, "agreement": "The functionals agree on the sign at 300 °C, where they differ by up to 0.88 eV, or 10% of its mean size."}, "Si2H6": {"reaction": "2 Ru(s) + Si2H6(g) → 2 RuSi(s) + 3 H2(g)", "electronic energy, and free energy at 200, 300 and 400 °C with each gas at 1 bar, in eV": {"rev-vdW-DF2": [-2.89, -3.89, -4.07, -4.26], "r²SCAN+rVV10": [-3.13, -4.13, -4.31, -4.5], "optB88-vdW": [-2.43, -3.43, -3.61, -3.8], "RPBE": [-2.54, -3.54, -3.72, -3.91]}, "agreement": "The functionals agree on the sign at 300 °C, where they differ by up to 0.70 eV, or 18% of its mean size."}}, "decomposition_in_the_gas": {"method": "Single points in Gaussian bases in our DFT code, on PBE0-D3(BJ) structures, for the single steps that a search with the learned potential OrbMol-v2 found likeliest. Saddles have transition-state theory's rates, and bonds that break without one a ceiling, from rejoining at every collision. The rates are for 10 Pa of the vapour in 100 Pa of N2, and are forward ones alone, so less is lost where the products rejoin. Surfaces, chains and routes of several steps aren't counted, and can be far faster. Against 5 measured rates of silanes' and aluminium alkyls' eliminations at high pressure, the rates were off by a mean factor of 18.1 in ωB97M-V, 19.8 in PBE0-D3(BJ) and 86.0 in r²SCAN-D4. As free-energy barriers, in ωB97M-V, 8 differences between them of over 0.2 eV (0.68 on average) were 29% off, and 100% had the right sign. So ωB97M-V missed our pass mark (tenfold, with differences under 50% off and 85% right in sign). No transition metal's rate was checked, nor the slowing at low pressure. These rates aren't in the simulation.", "Ru(Me-amd)2(CO)2": {"fastest_at_400_°C": "Ru(Me-amd)2(CO)2 → Ru(Me-amd)2(CO) + CO", "log10 of a ceiling on the calculated channels' forward rate per second at 200, 300 and 400 °C": {"ωB97M-V": [0.5, 3.6, 5.7], "PBE0-D3(BJ)": [-1.7, 1.6, 4.0], "r²SCAN-D4": [-1.7, 2.1, 3.8], "ωB97M(2)": [-1.5, 2.0, 4.4], "CCSD(T)": [-0.5, 2.7, 5.0]}}, "Si2H6": {"fastest_at_400_°C": "Si2H6 → SiH4 + SiH2", "doubts": ["Some of these results are doubtful; see the notes after them."], "log10 of the calculated channels' forward rate per second at 200, 300 and 400 °C": {"ωB97M-V": [-7.6, -3.8, -1.2], "PBE0-D3(BJ)": [-9.8, -5.4, -2.5], "r²SCAN-D4": [-9.9, -5.5, -2.6], "ωB97M(2)": [-8.0, -4.1, -1.5], "CCSD(T)": [-8.0, -4.1, -1.5]}, "notes_on_the_results": {"doubts": ["This molecule is one of the check's. At 327 °C and high pressure, ωB97M-V's rate for single molecules is 25 times too fast."]}}}}, "simulated_growth": {"about": "Simulated every 25 °C. Growth is the metal's atoms a nm² in the last cycle, and counts from 0.15. It's unlimited, as in chemical vapour deposition, if it's over 30 or if a dose of the precursor by itself still deposits over a quarter as much after 200 to 1,900 s of it, on the shared steps, which lack any traps or routes that this cycle's add. That deposit may then still be changing, by tenfold or more. What one reactant deposits otherwise is named at about that share, and etching is a net loss of the metal. Such rates assume an endless supply of gas. Self-limited growth needn't be saturated, since the cycle may clear the residues that stop a reactant by itself. A window is where growth is self-limited, the metal's share of the deposit is within 9 at.% of the film's, the precursor doesn't go on depositing with its residues, and no foreign solid is named. One is named only if it's favoured at the end of every dose (in unlimited growth, of the precursor's), among the elements and the incomplete set of compounds, nearly all binary, that were calculated. The face also has to hold over one atom a nm² of each of its foreign elements, even if only in whole ligands, so a solid may be favoured within a window too. Of several, the one that gains most for each of its atoms is named, though another may be more stable. All four functionals put every checked deposition from a halide, a carbonyl or RuO4 too far uphill, by about half of its enthalpy's mean size, so a lack of growth, or etching, may be false even where they agree.", "doubt": "As the precursor lands, a ligand already lets go of much of its hold on the metal, so its binding includes that, and its first barriers aren't those of the whole molecule. Whether a search finds such a form is partly chance, and can make similar precursors' binding differ by over 2 eV. The precursor's carbon has no sink in the model's main runs, so any that stays shuts the face, and limits the growth by assumption. A lack of deposition by the precursor alone, or a window's upper end, is therefore no sign that it's stable. In the other limit, if its carbon can also become graphite with no barrier, which may be too easy, the precursor alone first goes on depositing at 125 °C in rev-vdW-DF2. Only bare C atoms and chains become graphite, so any other fragments can jam the face, and delay that by over 100 K.", "rev-vdW-DF2": {"outcomes": {"50 to 100 °C": "no growth of Ru, with solid Si3N4 favoured", "125 to 200 °C": "no growth of Ru, with solid Ru2Si3 favoured", "225 °C": "no growth of Ru, with solid SiC favoured", "250 to 650 °C": "no growth of Ru, with solid Ru2Si3 favoured"}, "°C": [100, 150, 200, 250, 300, 350, 400], "Ru in a cycle": [0.0086, 0, 0, 0, 0, 0, 0], "Ru from the precursor alone, with no sink for its carbon": [0.015, 0, 0, 0, 0, 0, 0], "Ru from the precursor alone, if its residues can form solids, and its carbon graphite, with no barrier": [0.049, 1.7, 23, 120, 560, 2300, 7700], "C left in broken ligands by its first dose": [8.9, 9.7, 14, 15, 15, 14, 13], "at_400_°C_where_the_cycles_give_no_growth": {"left_on_each_nm2": {"Si*": 20, "C2*": 6.7, "C*": 0.81}, "most_limiting_step": "The face is still slowly filling with C, of which the doses remove less than they bring."}}, "r²SCAN+rVV10": {"outcomes": {"50 to 150 °C": "no growth of Ru, with solid Si3N4 favoured", "175 °C": "no growth of Ru, with solid Ru2Si3 favoured", "200 to 300 °C": "no growth of Ru, with solid SiC favoured", "325 to 650 °C": "no growth of Ru, with solid Ru2Si3 favoured"}, "°C": [100, 150, 200, 250, 300, 350, 400], "Ru in a cycle": [0, 0.0091, 0, 0, 0, 0, 0], "Ru from the precursor alone, with no sink for its carbon": [0, 0.011, 0, 0, 0, 0, 0], "Ru from the precursor alone, if its residues can form solids, and its carbon graphite, with no barrier": [0, 0.053, 2.1, 27, 94, 240, 2000], "still_changing_in_the_last_cycle": "175 °C", "C left in broken ligands by its first dose": [8.9, 8.8, 11, 14, 15, 15, 14], "at_400_°C_where_the_cycles_give_no_growth": {"left_on_each_nm2": {"Si*": 20, "C2*": 7.1, "C*": 0.49}, "most_limiting_step": "The face is still slowly filling with C, of which the doses remove less than they bring."}}, "optB88-vdW": {"outcomes": {"50 to 75 °C": "no growth of Ru, with solid Si3N4 favoured", "100 to 650 °C": "no growth of Ru, with solid SiC favoured"}, "°C": [100, 150, 200, 250, 300, 350, 400], "Ru in a cycle": [0, 0, 0, 0, 0, 0, 0], "Ru from the precursor alone, with no sink for its carbon": [0.012, 0, 0, 0, 0, 0, 0], "Ru from the precursor alone, if its residues can form solids, and its carbon graphite, with no barrier": [0.063, 2.7, 32, 400, 3200, 17000, 55000], "C left in broken ligands by its first dose": [9.2, 11, 15, 15, 15, 14, 14], "at_400_°C_where_the_cycles_give_no_growth": {"left_on_each_nm2": {"Si*": 20, "C2*": 7.0, "C*": 0.56}, "most_limiting_step": "The face is still slowly filling with C, of which the doses remove less than they bring."}}, "RPBE": {"outcomes": {"50 to 650 °C": "no growth of Ru, with solid Ru2Si3 favoured"}, "°C": [100, 150, 200, 250, 300, 350, 400], "Ru in a cycle": [0, 0, 0, 0, 0, 0, 0], "Ru from the precursor alone, with no sink for its carbon": [0, 0.0063, 0, 0, 0, 0, 0], "Ru from the precursor alone, if its residues can form solids, and its carbon graphite, with no barrier": [0, 0.0067, 0, 0, 0, 0, 0], "C left in broken ligands by its first dose": [4.0, 4.0, 4.7, 4.1, 3.3, 2.6, 1.8], "at_400_°C_where_the_cycles_give_no_growth": {"left_on_each_nm2": {"Si*": 20, "C*": 2.8, "N*": 0.24}, "most_limiting_step": "The face is still slowly filling with C, of which the doses remove less than they bring."}}, "rev-vdW-DF2, if every adsorbate crowds every other": {"50 to 75 °C": "no growth of Ru, with solid RuSi favoured", "100 °C": "no growth of Ru, with solid Ru2Si3 favoured", "125 °C": "no growth of Ru, with solid RuSi favoured", "150 to 650 °C": "no growth of Ru, with solid Ru2Si3 favoured"}}, "one_simulated_cycle": {"about": "Cycle 100 of rev-vdW-DF2's simulation at 400 °C, on each nm². Only the largest amounts are given.", "doses": [{"dose": "Ru(Me-amd)2(CO)2", "gases_given_off_less_taken_up": {}, "left_after_its_purge": {"Si*": 20, "C2*": 6.7, "C*": 0.81}}, {"dose": "Si2H6", "gases_given_off_less_taken_up": {}, "left_after_its_purge": {"Si*": 20, "C2*": 6.7, "C*": 0.81}}]}, "simulated_window_up_to_400_°C": {"rev-vdW-DF2": "none", "r²SCAN+rVV10": "none", "optB88-vdW": "none", "RPBE": "none", "agreement": "No functional has one.", "rev-vdW-DF2, if every adsorbate crowds every other": "none"}}